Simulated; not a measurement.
{"formula": "CH3LaO7S", "space_group": "P4_3", "property": "orbital make-up of the electronic states", "method": {"name": "r²SCAN+rVV10, with Löwdin's projections of the states", "program": "our DFT code", "known_error": "In our tests on 61 crystals, our DFT code and VASP agreed within 0.05 eV on a centre and 1 point on a share nine times in ten, but another choice of orbitals often changes a share by 10 to 60% of itself, and typically moves a centre by 0.1 eV, or by 0.3 for an early metal's d and 0.7 for a metal's p."}, "notes": ["Our DFT code projects the states on free atoms' orbitals, made orthogonal by Löwdin's method, and our own script averages over energy, so counts and shares are approximate.", "A shell's centre is the mean energy of the middle 80% of its filled states, over all its element's atoms, and its marks are the means around their 10% and 90% points. Its count includes its share of the bonds, so a formally empty shell has one too.", "What a shell has below the lowest energy that is counted, as in the 2s bands of N, O and F, is left out, so its count can be short.", "Energies are from the valence-band top, and states are counted down to −12 eV. A shell may have gaps between its marks, so its centre is a mean and needn't be a level. Weight in a distant band can pull a mark far out, and the centre too.", "The shares of the highest filled and the lowest empty state are means over any states that are degenerate with them. Those within 0.3 eV can differ, since a flatter band nearby can outweigh that state.", "The rest of the states lies in shells that aren't named, such as most elements' outer s, or in no orbital, as between the atoms. Most metals' empty p shells aren't projected on, so their neighbours' counts and shares take in part of that weight.", "The d shell of La is wide enough to take in part of the neighbours' states, so its weight in the filled states can be too high.", "The f shell of La is empty in the free atom, so its count is mixed in from other states, and its weight in the filled states depends much on the projection.", "r²SCAN puts the empty f levels of La too low, so their share of the lowest empty states can be too high.", "The remaining notes are on the crystal's structure and ground state.", "The gap in r²SCAN+rVV10 is typically 20 to 30% too narrow, by our tests."], "values": {"filled_shells": {"La 5d": {"electrons_per_atom": 1.1, "centre_eV": -3.78, "lower_mark_eV": -7.3, "upper_mark_eV": -0.9}, "La 4f": {"electrons_per_atom": 0.2, "centre_eV": -2.4, "lower_mark_eV": -6.4, "upper_mark_eV": -0.4}, "H 1s": {"electrons_per_atom": 0.5, "centre_eV": -5.99, "lower_mark_eV": -8.8, "upper_mark_eV": -0.9}, "C 2p": {"electrons_per_atom": 1.9, "centre_eV": -5.73, "lower_mark_eV": -8.7, "upper_mark_eV": -3.7}, "S 3p": {"electrons_per_atom": 1.2, "centre_eV": -5.94, "lower_mark_eV": -6.6, "upper_mark_eV": -4.0}, "O 2p": {"electrons_per_atom": 4.8, "centre_eV": -2.81, "lower_mark_eV": -6.6, "upper_mark_eV": -0.4}}, "shares_within_0.3_eV_of_the_valence_band_top_percent": {"O 2p": 97, "La 5d": 1, "the rest": 1}, "shares_within_0.3_eV_of_the_conduction_band_bottom_percent": {"La 4f": 52, "C 2p": 26, "O 2p": 12, "La 5d": 7, "the rest": 2}, "shares_of_the_highest_filled_state_percent": {"O 2p": 98, "the rest": 1}, "shares_of_the_lowest_empty_state_percent": {"C 2p": 35, "La 4f": 35, "O 2p": 17, "La 5d": 9, "the rest": 3}}, "structure": {"cell": {"a": 6.938, "c": 11.735}, "sites": [["La", "4a", 0.104, 0.3474, 0], ["H", "4a", -0.0042, 0.8268, 0.9583], ["H", "4a", 0.1768, 0.589, 0.7733], ["H", "4a", 0.3738, 0.5299, 0.8225], ["C", "4a", 0.0829, 0.8363, 0.0361], ["S", "4a", 0.2605, 0.3828, 0.3101], ["O", "4a", 0.0011, 0.8656, 0.3211], ["O", "4a", 0.1348, 0.4685, 0.3971], ["O", "4a", 0.1445, 0.3124, 0.2129], ["O", "4a", 0.1275, 0.6854, 0.0888], ["O", "4a", 0.2161, 0.6369, 0.6096], ["O", "4a", 0.24, 0.5548, 0.8443], ["O", "4a", 0.399, 0.5326, 0.2713]], "relaxed_in": "r²SCAN+rVV10", "starting_structure": "a measured one from the Crystallography Open Database"}, "ground_state": {"method": "r²SCAN+rVV10", "program": "our DFT code", "energy_above_hull_meV_per_atom": 29, "magnetic_order": "none"}, "run_times": {"this_property": ["Our DFT code, r²SCAN+rVV10 single point with density of states (52 atoms, 48 k-points, 320-point k-mesh for the density of states): 2.0 min on 16 vCPUs (AMD EPYC)."]}}